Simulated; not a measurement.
{"formula": "K2LiBO3", "space_group": "C2", "property": "electric field gradients and quadrupole couplings", "method": {"name": "r²SCAN", "program": "dft", "known_error": "In our tests on 74 crystals, 83 quadrupole couplings of various elements lay typically 10% from the measured ones, and within 25% four times in five, though small ones can be far off."}, "notes": ["The gradients are for atoms at rest. Vzz is the tensor's principal value of largest size. A coupling is the size of eQVzz/h, for the isotope's tabulated quadrupole moment Q (Stone, IAEA, INDC(NDS)-0833, 2021). A site's number counts its element's sites in the structure's order.", "The remaining notes are on the crystal's structure and ground state.", "The gap in r²SCAN is typically 20 to 30% too narrow, by our tests."], "caution": "Some of these results are doubtful; see the notes after them.", "values": {"sites": {"K1": {"Vzz_1e21_V_per_m2": 2.12, "asymmetry": 0.89, "isotope": "39K", "quadrupole_coupling_size_MHz": 3.09, "highest_NQR_line_MHz": 1.74}, "K2": {"Vzz_1e21_V_per_m2": 2.35, "asymmetry": 0.46, "isotope": "39K", "quadrupole_coupling_size_MHz": 3.42, "highest_NQR_line_MHz": 1.77}, "K3": {"Vzz_1e21_V_per_m2": 2.06, "asymmetry": 0.3, "isotope": "39K", "quadrupole_coupling_size_MHz": 3.01, "highest_NQR_line_MHz": 1.53}, "Li": {"Vzz_1e21_V_per_m2": 0.28, "asymmetry": 0.32, "isotope": "7Li", "quadrupole_coupling_size_MHz": 0.268, "highest_NQR_line_MHz": 0.136}, "B": {"Vzz_1e21_V_per_m2": 2.59, "asymmetry": 0.16, "Vzz_axis": "at 89° to its shortest bond (to O)", "isotope": "11B", "quadrupole_coupling_size_MHz": 2.54, "highest_NQR_line_MHz": 1.28}, "O1": {"Vzz_1e21_V_per_m2": -5.71, "asymmetry": 0.89, "isotope": "17O", "quadrupole_coupling_size_MHz": 3.54, "highest_NQR_line_MHz": 0.953}, "O2": {"Vzz_1e21_V_per_m2": -7.04, "asymmetry": 0.46, "isotope": "17O", "quadrupole_coupling_size_MHz": 4.36, "highest_NQR_line_MHz": 1.26}, "O3": {"Vzz_1e21_V_per_m2": -6.29, "asymmetry": 0.64, "isotope": "17O", "quadrupole_coupling_size_MHz": 3.9, "highest_NQR_line_MHz": 1.09}}}, "structure": {"cell": {"a": 8.718, "b": 6.062, "c": 7.329, "beta": 102.9}, "sites": [["K", "2a", 0, 0, 0], ["K", "2b", 0, 0.1625, 0.5], ["K", "4c", 0.1741, 0.6646, 0.6764], ["Li", "4c", 0.1354, 0.4066, 0.9687], ["B", "4c", 0.1477, 0.6389, 0.2166], ["O", "4c", 0.0674, 0.4374, 0.2116], ["O", "4c", 0.13, 0.8072, 0.3351], ["O", "4c", 0.2409, 0.6661, 0.0856]], "relaxed_in": "r²SCAN", "starting_structure": "a measured one from the Crystallography Open Database"}, "ground_state": {"method": "r²SCAN", "program": "dft", "energy_above_hull_meV_per_atom": 0, "magnetic_order": "none"}, "notes_on_the_results": {"notes": ["By Löwdin's projections, B's p orbital along the axis of Vzz holds 0.63 electrons, and the two across it 0.66 each on average. These counts move charge from anions to cations, so they compare only between sites with like neighbours, and to about 0.03 electron. In our tests an imbalance of under 0.2 electron followed the gradient poorly.", "Where the asymmetry is near 1, Vzz's sign and axis say little."]}, "run_times": {"this_property": ["r²SCAN single point with electric field gradients (14 atoms, 200 k-points): 11 s on 4 vCPUs (AMD EPYC).", "r²SCAN single point (14 atoms, 200 k-points): 20 s on 4 vCPUs (AMD EPYC).", "Together these used 2.1 vCPU-minutes."]}}